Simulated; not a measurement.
{"material": "amorphous As₂₄Ga₈Se₆₈", "family": "infrared chalcogenide glasses", "design": {"base": "Se", "second": "Ga", "second_percent": 8, "third": "As", "third_percent": 24, "fourth": null, "fourth_percent": 0}, "nominal_atomic_percent": {"As": 24.0, "Ga": 8.0, "Se": 68.0}, "method": "One cell of this glass, which learned potentials quenched from the melt and DFT then relaxed. One cell's values scatter about the glass's. The melts were cooled under a load, which was chosen to bring six trial glasses near their measured densities. So fast a quench leaves more disorder than a real glass has, and the composition may really crystallise or unmix. VASP then calculated the cells in r²SCAN+rVV10 at one k-point, without spin. A cell counts as relaxed if no force is over 0.15 eV/Å. A learned potential proposes how the ions follow a strain or a field, and directions in which it slides are pinned. That can leave one cell's modulus a fifth too high. The moduli are Voigt's averages, an upper bound. Neighbours are counted within 0.4 Å of the sum of their covalent radii but not across four-membered rings, and their means are over the atoms. The mean bond length averages each kind of bond's median. The formation energy is from the elements' crystals and molecules, whose runs had their own cutoff and k-meshes, with no correction. The electrons' responses are plain r²SCAN's. The spectrum is of independent electrons on a finer mesh, with the empty bands raised by HSE06's shift. Tauc's line is fitted where α is 100,000 to 400,000 per cm. The index is at 1550 nm, from that spectrum alone. The index leaves out the defects' absorption, below the Tauc gap or under 0.25 eV in r²SCAN. A nearly gapless cell's index can be a fifth from the others'.", "check_against_measurements": {"summary": "Against measurements on chalcogenide films and glasses, this method's mean error, and its root-mean-square error in a change, were: density 3% low and 4% (32 cases, and 1 with no value); Young's modulus 14% low and 20% (32 cases); index 7% high and 11% (18 cases); dielectric constant κ 4% high and 24% (8 cases, and 2 with no value); Tauc gap 22% low and 29% (27 cases). Over amorphous materials of all sorts, they were 1% high and 2% for 50 bond lengths, and 1% high and 13% for 53 coordination numbers. Between like materials the Tauc gap did no better than predicting no change. There were too few cases to judge dielectric constant κ. No formation energy or thermal conductivity was compared.", "properties": {"density": {"bar": "met", "least_change_taken_as_resolved": "10%"}, "Young's modulus": {"bar": "missed, with an error in a change of 20%, against a bar of 13% and 44% for predicting no change", "least_change_taken_as_resolved": "22%"}, "refractive index": {"bar": "missed, with an error in a change of 11%, against a bar of 3.5% and 22% for predicting no change", "least_change_taken_as_resolved": "13%"}, "mean bond length": {"bar": "missed, with an error in a change of 2.7% among films, against a bar of 2% and 22% for predicting no change", "least_change_taken_as_resolved": "4%"}, "mean coordination number": {"bar": "missed, with an error in a change of 13% (15% among films), against a bar of 10% and 69% for predicting no change", "least_change_taken_as_resolved": "17%"}}, "failed": {"Tauc gap, between like materials": "an error in a change of 29%, against a bar of 9% and 24% for predicting no change"}}, "atoms_in_the_cell": {"As": 24, "Ga": 8, "Se": 68}, "density_g_per_cm3": 4.443, "youngs_modulus_gpa": 16.578, "mean_coordination": 2.48, "mean_bond_length_angstrom": 2.413, "formation_energy_ev_per_atom": -0.116, "bulk_modulus_gpa": 13.583, "shear_modulus_gpa": 6.393, "failures": [], "structure_from_the_learned_potential": {"cubic_cell_side_angstrom": 14.321, "positions_angstrom": {"As": [[6.975, 10.605, 6.761], [2.928, 12.883, 1.221], [13.184, 14.041, 11.943], [13.382, 3.942, 7.223], [7.077, 10.261, 3.373], [5.83, 1.516, 0.984], [0.308, 5.47, 0.984], [6.249, 4.992, 14.062], [0.108, 0.716, 8.724], [12.454, 9.284, 11.291], [14.198, 10.011, 3.923], [8.393, 11.368, 10.685], [1.982, 5.149, 12.279], [12.81, 0.582, 3.059], [7.21, 8.02, 10.394], [8.485, 7.21, 2.361], [7.426, 1.592, 4.123], [0.132, 9.395, 0.154], [2.097, 8.665, 11.552], [1.441, 1.339, 13.329], [7.992, 2.655, 7.791], [5.107, 5.557, 6.863], [1.077, 7.109, 7.626], [11.07, 7.04, 13.957]], "Ga": [[11.587, 12.903, 9.065], [2.71, 13.235, 4.41], [13.87, 12.351, 6.463], [5.532, 12.842, 9.485], [4.275, 10.039, 9.288], [11.133, 0.663, 6.304], [5.984, 4.69, 10.351], [12.954, 7.154, 5.322]], "Se": [[7.76, 12.737, 13.996], [6.852, 1.103, 6.399], [6.563, 2.515, 11.192], [7.979, 5.848, 9.642], [10.947, 6.021, 5.982], [2.723, 14.054, 7.894], [7.603, 4.044, 4.181], [7.626, 4.733, 6.426], [7.853, 13.197, 9.241], [4.799, 11.601, 7.417], [7.642, 12.083, 5.016], [14.017, 4.695, 13.114], [5.067, 5.965, 12.211], [9.824, 4.13, 1.432], [8.714, 7.379, 14.275], [8.528, 13.222, 1.836], [5.665, 9.635, 14.213], [1.912, 9.633, 9.346], [1.091, 3.435, 2.044], [1.752, 0.163, 2.573], [10.746, 12.487, 1.736], [1.696, 11.577, 5.75], [11.881, 0.024, 0.863], [12.384, 11.276, 4.934], [11.036, 6.569, 8.247], [8.858, 9.398, 9.26], [12.932, 8.022, 3.121], [13.784, 12.001, 8.838], [10.643, 5.918, 2.703], [12.436, 10.291, 13.48], [7.889, 10.391, 13.991], [12.871, 5.303, 9.094], [13.765, 8.699, 6.969], [4.356, 14.315, 14.133], [6.096, 9.002, 5.177], [14.289, 11.194, 1.773], [3.908, 4.298, 5.214], [10.669, 11.979, 11.096], [10.352, 2.558, 7.629], [9.323, 9.251, 3.268], [10.38, 12.878, 7.029], [10.755, 1.349, 4.043], [2.702, 2.9, 11.973], [13.287, 2.963, 3.035], [2.481, 6.103, 0.146], [5.2, 1.207, 3.318], [12.16, 0.856, 9.971], [4.153, 5.945, 3.581], [0.457, 5.449, 5.802], [7.755, 3.434, 12.981], [4.255, 12.018, 2.993], [4.264, 0.577, 9.455], [14.253, 7.659, 11.617], [3.037, 7.995, 6.367], [5.404, 8.007, 8.818], [1.252, 13.991, 11.56], [10.839, 7.467, 11.594], [13.389, 1.88, 13.038], [11.021, 4.59, 13.753], [3.321, 0.758, 5.862], [0.829, 3.1, 8.603], [4.381, 4.158, 8.601], [1.84, 10.49, 13.143], [13.679, 0.566, 6.367], [2.512, 7.568, 4.137], [5.822, 8.23, 1.749], [4.969, 11.264, 11.198], [4.572, 3.539, 0.772]]}}, "structure_relaxed_by_dft": {"cubic_cell_side_angstrom": 14.239, "positions_angstrom": {"As": [[7.038, 10.708, 6.741], [2.918, 12.758, 0.976], [13.183, 13.902, 12.073], [13.235, 3.957, 7.196], [7.08, 9.909, 3.465], [5.836, 1.503, 0.86], [0.243, 5.509, 0.973], [6.149, 5.124, 14.091], [0.097, 0.756, 8.871], [12.364, 9.237, 11.066], [13.516, 10.383, 3.663], [8.294, 11.163, 10.521], [2.037, 5.264, 12.216], [12.747, 0.651, 3.171], [7.315, 7.925, 10.245], [8.666, 7.01, 2.279], [7.432, 1.664, 3.819], [0.132, 9.206, 14.229], [2.133, 8.597, 11.336], [1.569, 1.474, 13.264], [7.823, 2.479, 7.708], [5.025, 5.416, 6.836], [1.146, 7.187, 7.694], [11.092, 6.908, 13.672]], "Ga": [[11.538, 12.794, 9.268], [2.486, 12.982, 4.142], [13.604, 12.295, 6.589], [5.462, 12.833, 9.336], [4.346, 10.005, 9.189], [11.055, 0.776, 6.425], [5.843, 4.659, 10.378], [12.967, 7.195, 5.456]], "Se": [[7.713, 12.702, 14.015], [7.011, 0.935, 6.093], [6.533, 2.565, 11.388], [7.906, 5.675, 9.583], [10.86, 6.087, 5.799], [2.554, 13.911, 7.804], [7.64, 4.068, 4.17], [7.587, 4.627, 6.472], [7.821, 13.203, 9.315], [4.775, 11.552, 7.27], [7.587, 11.972, 4.769], [13.969, 4.73, 13.001], [4.999, 6.073, 12.189], [9.844, 4.067, 1.412], [8.78, 7.273, 14.077], [8.554, 13.084, 1.93], [5.745, 9.618, 14.091], [1.968, 9.683, 9.175], [1.053, 3.531, 2.106], [1.66, 0.077, 2.317], [10.787, 12.372, 1.722], [1.16, 11.245, 5.299], [11.879, 0.068, 0.955], [11.551, 11.586, 5.581], [10.77, 6.549, 8.095], [8.897, 9.305, 8.938], [13.517, 8.068, 3.241], [13.701, 11.876, 8.932], [10.787, 5.846, 2.643], [12.392, 10.217, 13.268], [7.984, 10.381, 13.82], [12.556, 5.27, 9.062], [13.59, 8.69, 7.193], [4.372, 14.219, 13.886], [6.375, 8.763, 5.481], [0.06, 11.138, 1.551], [3.975, 4.145, 5.123], [10.483, 11.839, 11.2], [10.2, 2.455, 7.913], [9.363, 9.132, 3.189], [10.205, 12.803, 7.165], [10.666, 1.354, 4.165], [2.759, 3.027, 11.806], [13.255, 3.031, 3.228], [2.454, 6.15, 0.215], [5.213, 1.078, 3.163], [12.043, 0.808, 10.122], [4.4, 5.926, 3.651], [0.486, 5.45, 5.904], [7.794, 3.691, 12.983], [4.104, 11.776, 2.808], [4.179, 0.609, 9.225], [14.194, 7.62, 11.408], [2.998, 8.058, 6.308], [5.432, 7.942, 8.765], [1.318, 13.915, 11.618], [10.727, 7.43, 11.346], [13.397, 1.879, 13.036], [11.105, 4.419, 13.687], [2.992, 0.555, 5.667], [0.666, 3.131, 8.741], [4.22, 4.138, 8.645], [1.892, 10.342, 13.007], [13.536, 0.579, 6.513], [2.616, 7.401, 4.08], [5.86, 8.18, 1.655], [4.934, 11.286, 11.091], [4.567, 3.537, 0.774]]}}, "run_times": ["melt and quench on a learned NEP in LAMMPS, and an anneal on PET-MAD-S 1.6, 6 runs (100 atoms): 1,511 to 1,777 s each on 4 vCPUs (AMD EPYC).", "r²SCAN+rVV10 relaxation in VASP, 6 runs (100 atoms): 509 to 2,290 s each on 16 vCPUs (AMD EPYC, Intel Xeon).", "a step, with no result, 4 runs: 116 to 149 s each on 16 vCPUs (AMD EPYC).", "r²SCAN+rVV10 elastic constants in VASP, 6 runs (100 atoms): 901 to 1,495 s each on 16 vCPUs (AMD EPYC, Intel Xeon).", "HSE06 levels in VASP, 4 runs (100 atoms): 248 to 2,254 s each on 16 vCPUs (AMD EPYC).", "r²SCAN optical spectrum in VASP, 4 runs (100 atoms): 608 to 1,051 s each on 16 vCPUs (AMD EPYC, Intel Xeon)."]}